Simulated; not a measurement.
{"formula": "La3In5", "space_group": "Cmcm", "property": "vacancy", "of": {"defect": "In vacancy", "site": ["In", "4c", 0, 0.5195, 0.25], "charge": 0}, "method": {"name": "r²SCAN supercell, relaxed in a fixed cell", "program": "dft", "known_error": "In 25 pure metals the vacancy's energy was 0.3 eV from the measured one on average and up to 1.1 eV off; no alloy or metallic compound was checked, and of magnetic compounds only two oxides, whose O vacancies were 0.3 and 0.9 eV too high."}, "notes": ["It is in a supercell of 48 atoms that repeats every 10.4 Å.", "Its cell was run without spin, so no moment was looked for.", "In the compound the chemical potential of In is at most its element's, and wherever it is lower, the vacancy costs less by as much.", "An element's sites are numbered in the order in which the structure lists them."], "values": {"formation_energy_with_its_atom_put_in_its_element_eV": 1.29, "the_same_with_no_atom_moved_eV": 1.4, "element_as": "tetragonal In (space group I4/mmm)", "change_of_net_moment_muB": null}, "structure": {"cell": {"a": 10.422, "b": 8.487, "c": 10.71}, "sites": [["La", "4c", 0, 0.1369, 0.25], ["La", "8e", 0.2968, 0, 0], ["In", "4c", 0, 0.5195, 0.25], ["In", "8f", 0, 0.1919, 0.5538], ["In", "8g", 0.2069, 0.7896, 0.25]], "relaxed_in": "r²SCAN", "starting_structure": "a calculated one from the Open Quantum Materials Database"}, "ground_state": {"method": "r²SCAN", "program": "dft", "energy_above_hull_meV_per_atom": 0, "magnetic_order": "none"}, "notes_on_the_results": {"notes": ["Of the sites that DFT relaxed, the cheapest is In1.", "Relaxing moves the nearest atoms: 6 In by between 0.20 Å inwards and 0.08 Å outwards; 5 La by 0.02 Å inwards on average.", "A learned potential (PET-OMat) gave DFT its first guesses, and found no other low minimum by pushing the atoms around this vacancy. Also relaxed: In3, 0.34 eV higher (its largest move is In's 0.39 Å); In2, 0.66 eV higher (its largest move is In's 0.12 Å). That comparison is only on the relaxation's coarser k-points."]}, "run_times": {"this_property": ["The learned potential PET-OMat, relaxations of a supercell with a vacancy (47 atoms, 3 defect positions): 29 s on 16 vCPUs (AMD EPYC).", "r²SCAN relaxation in a fixed cell, 5 runs (3×3×3 k-mesh): from 58 s (47 atoms, 4 steps) to 2.3 min (47 atoms, 7 steps) on 16 vCPUs (AMD EPYC), summing to 7.3 min.", "r²SCAN single point, 5 runs: from 19 s (16 atoms, 360 k-points) to 2.1 min (47 atoms, 120 k-points) on 16 vCPUs (AMD EPYC), summing to 4.7 min.", "r²SCAN single point (16 atoms, 81 k-points): 24 s on 4 vCPUs (AMD EPYC).", "Together these used 3.4 vCPU-hours.", "Its runs, timed or not, include those on the perfect crystal, but not any shared ones behind its element's energy."]}}